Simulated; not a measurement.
{"formula": "C7H10CuN2O6", "space_group": "P-1", "property": "refractive index and optical absorption", "method": {"name": "r²SCAN+rVV10 by independent particles, moved to HSE06's gap, without excitons, local fields, phonons or spin–orbit coupling", "program": "dft", "known_error": "We have no test on magnets, and in our tests on 54 other crystals with direct gaps over 1.2 eV, it missed the refractive index measured below the gap by 3% on average."}, "notes": ["In a magnet one shift for all transitions is crude, and those within an ion's own shell, which colour many such crystals, are missing. Local fields, which are strong in a molecule or a molecular ion, would lower the index most along its bonds, and can halve the birefringence, though they hardly changed a carbonate's.", "The onsets share the error of HSE06's gap. In our tests on nine magnetic oxides of copper, HSE06's gap was always wider than the measured one, by 1.4 eV on average.", "The remaining notes are on the crystal's structure and ground state.", "r²SCAN binds monovalent Cu in oxides too weakly against divalent Cu and the metal, by about 0.1 eV for each Cu atom in our test against measurement. So it makes Cu₂O unstable against CuO and Cu, though the real one is stable.", "Without a U, the gap in r²SCAN+rVV10 of a compound with moments on an open d shell can be several times too narrow.", "r²SCAN+rVV10 can choose the wrong magnetic order, or give one to a crystal that really has none."], "values": {"refractive_index_at_long_wavelengths": 1.89, "electronic_permittivity": 3.59, "refractive_index_at_589_nm": 2.03, "refractive_index_at_589_nm_by_polarisation": {"at 18° from a": 1.6, "nearly perpendicular to the ab plane": 2.17, "at 28° from b": 2.25}, "birefringence_at_long_wavelengths": 0.498, "birefringence_at_589_nm": 0.648, "abbe_number": 7.2, "onset_of_direct_absorption_at_1_per_μm_eV": 2.94, "onset_above_band_gap_eV": 0.05, "onset_of_direct_absorption_at_10_per_μm_eV": 3.47, "direct_absorption_at_589_nm_per_μm": 0, "efficiency_of_an_ideal_solar_cell_0.5_μm_thick_by_direct_absorption_percent": 5.0}, "structure": {"cell": {"a": 7.232, "b": 7.923, "c": 9.049, "alpha": 112.46, "beta": 102.53, "gamma": 98.72}, "sites": [["N", "2i", 0.1194, 0.2533, 0.2892], ["N", "2i", 0.2907, 0.0238, 0.4013], ["H", "2i", 0.0557, 0.2551, 0.1776], ["H", "2i", 0.1037, 0.3668, 0.3844], ["H", "2i", 0.2621, 0.8165, 0.7085], ["H", "2i", 0.3006, 0.9969, 0.5038], ["H", "2i", 0.328, 0.9175, 0.3151], ["H", "2i", 0.3443, 0.1729, 0.1889], ["H", "2i", 0.3684, 0.0329, 0.823], ["H", "2i", 0.4067, 0.4125, 0.3349], ["H", "2i", 0.3936, 0.3096, 0.5631], ["H", "2i", 0.4341, 0.7787, 0.5336], ["Cu", "2i", 0.0127, 0.0225, 0.3141], ["C", "2i", 0.147, 0.3508, 0.7627], ["C", "2i", 0.1593, 0.3663, 0.9299], ["C", "2i", 0.2284, 0.5349, 0.7724], ["C", "2i", 0.267, 0.5614, 0.0514], ["C", "2i", 0.3205, 0.6625, 0.9521], ["C", "2i", 0.3303, 0.2696, 0.3078], ["C", "2i", 0.4104, 0.2141, 0.4458], ["O", "2i", 0.0694, 0.1967, 0.6326], ["O", "2i", 0.0846, 0.2322, 0.9562], ["O", "2i", 0.2224, 0.5801, 0.6537], ["O", "2i", 0.2616, 0.9464, 0.7201], ["O", "2i", 0.303, 0.6311, 0.2049], ["O", "2i", 0.4206, 0.8267, 0.0083]], "relaxed_in": "r²SCAN+rVV10", "starting_structure": "a measured one from the Crystallography Open Database"}, "ground_state": {"method": "r²SCAN+rVV10", "program": "dft", "energy_above_hull_meV_per_atom": 219, "magnetic_order": "antiferromagnetic"}, "notes_on_the_results": {"notes": ["Every transition is moved up by 1.15 eV, which makes the least direct gap 2.89 eV, as in HSE06. That is also its band gap.", "The transition across r²SCAN+rVV10's least direct gap is weak: its Kane energy 2|p|²/m is 0.01 eV, as a mean over polarisations. That is summed over the 2 transitions within about 0.03 eV of the lowest. The first transition at that point whose mean Kane energy is 1 eV or more lies 0.72 eV higher.", "Some polarisation reaches 1 per μm at 2.90 eV, and at 3.15 eV all of them do, a spread of 0.25 eV. The first polarisation lies at 31° from a and the last at 27° from a, 57° apart.", "Up to 10 eV, the mean ε₂, smoothed by 0.1 eV, has peaks of 12 at 3.8 eV, 1.2 at 5.8 eV and 2.7 at 7.1 eV.", "Sunlight (AM1.5G) offers 2.5 mA/cm² above the band gap of 2.89 eV, of which a film 500 nm thick on a mirror, with no reflection at its front, absorbs 2.1. With only the radiative loss of a perfect absorber with that gap, a film's efficiency would be 5.0%.", "The remaining notes are on the crystal's structure and ground state.", "Its volume ends 6% smaller than in the measured structure from which it began. The calculation leaves out thermal and zero-point expansion."]}, "run_times": {"this_property": ["HSE06 single point with band energies (104 atoms, 8 k-points, bands at 4 k-points, spin-polarised): 2.8 min on 32 vCPUs (Intel Xeon).", "r²SCAN+rVV10 single point with independent-particle optics (104 atoms, 48 k-points, 438 bands, k·p interpolation between the k-points, spin-polarised): 6.5 min on 16 vCPUs (Intel Xeon).", "r²SCAN+rVV10 single point with independent-particle optics (104 atoms, 48 k-points, 1 k-point for the optics, 130 empty bands, spin-polarised): 11 min on 16 vCPUs (Intel Xeon).", "Together these used 6.1 vCPU-hours."]}}